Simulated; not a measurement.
{"formula": "IrGe2", "space_group": "Pnnm", "property": "orbital make-up of the electronic states", "method": {"name": "r²SCAN, with Löwdin's projections of the states", "program": "our DFT code", "known_error": "In our tests on 61 crystals, our DFT code and VASP agreed within 0.05 eV on a centre and 1 point on a share nine times in ten, but another choice of orbitals often changes a share by 10 to 60% of itself, and typically moves a centre by 0.1 eV, or by 0.3 for an early metal's d and 0.7 for a metal's p."}, "notes": ["Our DFT code projects the states on free atoms' orbitals, made orthogonal by Löwdin's method, and our own script averages over energy, so counts and shares are approximate.", "A shell's centre is the mean energy of the middle 80% of its filled states, over all its element's atoms, and its marks are the means around their 10% and 90% points. Its count includes its share of the bonds, so a formally empty shell has one too.", "Energies are from the Fermi level, and states are counted down to −12 eV, or −17 for Ge 4s and Ge 4p. A shell may have gaps between its marks, so its centre is a mean and needn't be a level. Weight in a distant band can pull a mark far out, and the centre too.", "Densities of states are of both spins, and are converged to about 5%, except beside narrow peaks and in dips. Those at the Fermi level are averaged over about 0.1 eV, so beside a steep edge they take in its tail.", "The rest of the states lies in shells that aren't named, such as most elements' outer s, or in no orbital, as between the atoms. Most metals' empty p shells aren't projected on, so their neighbours' counts and shares take in part of that weight.", "These states are calculated without spin–orbit coupling, which would split Ir 5d."], "structure": {"cell": {"a": 5.866, "b": 6.041, "c": 2.902}, "sites": [["Ir", "2a", 0, 0, 0], ["Ge", "4g", 0.1779, 0.3785, 0]], "relaxed_in": "r²SCAN", "starting_structure": "a calculated one from the Alexandria database"}, "values": {"filled_shells": {"Ir 5d": {"electrons_per_atom": 8.0, "centre_eV": -3.03, "lower_mark_eV": -5.8, "upper_mark_eV": -1.2}, "Ge 4s": {"electrons_per_atom": 1.5, "centre_eV": -8.44, "lower_mark_eV": -11.2, "upper_mark_eV": -2.9}, "Ge 4p": {"electrons_per_atom": 2.5, "centre_eV": -3.61, "lower_mark_eV": -8.5, "upper_mark_eV": -0.6}}, "states_at_the_fermi_level_per_eV_per_atom": 0.38, "mean_states_per_eV_per_atom_in_ranges_from_the_fermi_level": {"−1.5 to 0 eV": 0.57, "−0.3 to 0 eV": 0.44, "0 to 0.3 eV": 0.36, "0 to 1.5 eV": 0.29}, "shares_at_the_fermi_level_percent": {"Ge 4p": 64, "Ir 5d": 25, "Ge 4s": 6, "the rest": 5}, "states_at_the_fermi_level_per_eV_per_atom_of_its_element": {"Ir 5d": 0.29, "Ge 4s": 0.032, "Ge 4p": 0.36}}, "ground_state": {"method": "r²SCAN", "program": "our DFT code", "energy_above_hull_meV_per_atom": 37, "magnetic_order": "none"}, "notes_on_the_results": {"notes": ["Within 1.5 eV of the Fermi level the density of states, per eV and atom and averaged over about 0.1 eV, is highest (0.91) at −1.10 eV. Within 1.5 eV of the Fermi level it is lowest (0.23) at +0.75 eV."]}, "run_times": {"this_property": ["Our DFT code, r²SCAN single point with density of states (6 atoms, 432 k-points, 2,783-point k-mesh for the density of states): 14 s on 16 vCPUs (AMD EPYC)."]}}